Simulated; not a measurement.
{"formula": "Sr2Si5N8", "space_group": "Pmn2_1", "property": "relaxed structure and ground state", "method": {"name": "PBE", "program": "dft", "in_general": "The crystal is relaxed with density functional theory in a plane-wave PAW code, using PBE, a GGA functional, with spin. DFT starts from a learned potential's guess (PET-MAD or PET-OMat) where that lies near the starting structure, and from the starting structure too where the guess goes far. A few collinear magnetic orders are tried wherever a moment survives, and the relaxation keeps the starting symmetry unless such an order lowers it. All this is at 0 K, for perfectly ordered crystals, without zero-point energy, spin–orbit coupling, a Hubbard U or long-range dispersion forces."}, "values": {"volume_Å3_per_atom": 12.4, "density_g_per_cm3": 3.82, "formation_energy_eV_per_atom": -1.159, "band_gap_eV": 3.2, "least_direct_gap_eV": 3.24, "magnetic_order": "none"}, "structure": {"cell": {"a": 5.75, "b": 6.878, "c": 9.407}, "sites": [["Sr", "2a", 0, 0.1156, 0], ["Sr", "2a", 0, 0.1259, 0.3683], ["Si", "2a", 0, 0.5803, 0.9071], ["Si", "2a", 0, 0.5982, 0.4662], ["Si", "2a", 0, 0.945, 0.6907], ["Si", "4b", 0.2482, 0.6679, 0.1852], ["N", "2a", 0, 0.4132, 0.5946], ["N", "2a", 0, 0.5748, 0.0964], ["N", "2a", 0, 0.8101, 0.8466], ["N", "2a", 0, 0.8259, 0.5296], ["N", "4b", 0.2482, 0.0861, 0.6964], ["N", "4b", 0.2495, 0.5563, 0.3571]], "relaxed_in": "PBE", "starting_structure": "a calculated one from the Materials Project", "before_relaxation": {"space_group": "Pmn2_1", "cell": {"a": 5.708, "b": 6.839, "c": 9.331}, "sites": [["Sr", "2a", 0, 0.1175, 0], ["Sr", "2a", 0, 0.1288, 0.3683], ["Si", "2a", 0, 0.5801, 0.907], ["Si", "2a", 0, 0.5981, 0.4662], ["Si", "2a", 0, 0.9453, 0.6907], ["Si", "4b", 0.2483, 0.6672, 0.1852], ["N", "2a", 0, 0.4141, 0.5949], ["N", "2a", 0, 0.5747, 0.0964], ["N", "2a", 0, 0.8091, 0.8459], ["N", "2a", 0, 0.8251, 0.5301], ["N", "4b", 0.247, 0.0873, 0.6963], ["N", "4b", 0.2494, 0.5559, 0.3571]]}}, "notes_on_the_results": {"notes": ["Relaxed Sr₂Si₅N₈: space group Pmn2_1, 30 atoms in the primitive cell, 12.40 Å³ per atom, 3.82 g/cm³", "Neighbours: Sr1 has 10 N at 2.55 to 3.29 Å and 1 Si at 3.14 Å [1 more N at 3.83 Å]. Sr2 has 8 N (6 at 2.56 to 2.92 and 2 at 3.29 Å) and 4 Si (1 at 3.28, 2 at 3.36 and 1 at 3.38 Å) [2 more N at 3.41 Å]. Si1, Si2 and Si4 have 4 N at 1.68 to 1.79 Å [SiN₄ tetrahedron, angles 105 to 116°]. Si3 has 4 N (1 at 1.72, 2 at 1.73 and 1 at 1.74 Å) [SiN₄ tetrahedron, angles 106 to 119°]. N1 has 3 Si (1 at 1.75 and 2 at 1.77 Å) and 1 Sr at 2.90 Å. N2 has 3 Si (2 at 1.77 and 1 at 1.78 Å) and 1 Sr at 3.29 Å. N3 and N4 have 2 Si at 1.68 to 1.74 Å (139 to 142° apart) and 3 Sr (1 at 2.55 to 2.56 and 2 at 2.92 Å). N5 has 2 Si at 1.70 and 1.73 Å (125° apart) and 3 Sr (1 at 2.62, 1 at 2.73 and 1 at 3.20 Å). N6 has 3 Si (1 at 1.78 and 2 at 1.79 Å) and 2 Sr at 3.00 and 3.29 Å. The shortest Si–Si distance is 2.85 Å and Sr–Sr 3.47 Å.", "Formation energy: −1.159 eV per atom, from fcc Sr (space group Fm-3m), Si (space group Fd-3m) and N₂ molecules.", "Magnetism: no moments survive from a start with parallel spins.", "Band gap (PBE): 3.20 eV, indirect, from a point near k = (0.01, 0.18, 0.01) to Γ. At their nearest, the two edges' k-points lie 0.17 Å⁻¹ apart. The least direct gap is 3.24 eV, at Γ. Here k is in the reciprocal axes of the conventional cell."]}, "run_times": {"this_calculation": ["PBE single point, 2 runs (30 atoms): 48 s (36 k-points, spin-polarised) and 52 s (96 k-points) on 4 vCPUs (AMD EPYC).", "PBE relaxation (30 atoms, 36 k-points, 7 steps): 9 s on 16 vCPUs (AMD EPYC).", "PBE single point with band energies (30 atoms, 24 k-points, bands at 53 k-points): 43 s on 16 vCPUs (Intel Xeon).", "PBE single point with band energies, 3 runs (30 atoms, 24 k-points): from 14 s (bands at 16 k-points) to 18 s (bands at 17 k-points) on 4 vCPUs (AMD EPYC), summing to 46 s.", "Together these used 24 vCPU-minutes."]}}